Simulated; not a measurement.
{"formula": "La2Zr2O7", "space_group": "Cmc2_1", "property": "surface energy and band edges", "of": {"face": "(0 1 0)", "termination": "LaO, with O at 0.15 Å beneath it as cut"}, "method": {"name": "r²SCAN on a slab, with HSE06 for the band edges that are marked so", "program": "dft", "known_error": "In our tests on ten faces, ionisation energies were on average 0.4 eV off in HSE06 and 0.8 in r²SCAN, and up to 1.1 and 1.7 too low (MgO), and seven faces' affinities 0.3 and 0.4 eV off on average, and up to 0.9 and 1.2; the surface energy is untested."}, "notes": ["Those differ slightly, which adds to the error of any difference between the runs, and can by itself fail a check.", "The band edges are the crystal's own, and leave out the face's states in the gap.", "The cut breaks 16.9 La–O (2.36 to 2.48 Å) bonds per nm², for the two new faces together.", "The slab is bare and stoichiometric. A learned potential (PET-OMat) chose its cut and starting positions, from which r²SCAN relaxed it, with its middle held. A reconstruction may have been missed.", "The remaining notes are on the crystal's structure and ground state.", "The gap in r²SCAN is typically 20 to 30% too narrow, by our tests."], "values": {"surface_energy_J_per_m2": 0.86, "ionisation_energy_eV": 6.5, "electron_affinity_eV": 2.24, "ionisation_energy_hse06_eV": 7.24, "electron_affinity_hse06_eV": 1.9, "gap_at_face_eV": 4.0, "filled_surface_states_above_valence_top_eV": 0.26, "tensile_surface_stress_averaged_over_directions_N_per_m": 0.4, "outer_atoms_move_out_from_slab_middle_A": {"O": -0.07, "La": -0.77}}, "structure": {"cell": {"a": 4.087, "b": 27.558, "c": 5.79}, "sites": [["La", "4a", 0, 0.0566, 0], ["La", "4a", 0, 0.2161, 0.4416], ["Zr", "4a", 0, 0.3423, 0.4534], ["Zr", "4a", 0, 0.4461, 0.9679], ["O", "4a", 0, 0.0415, 0.4389], ["O", "4a", 0, 0.1483, 0.9399], ["O", "4a", 0, 0.2849, 0.6849], ["O", "4a", 0, 0.2898, 0.195], ["O", "4a", 0, 0.3901, 0.7405], ["O", "4a", 0, 0.4114, 0.2746], ["O", "4a", 0, 0.4861, 0.6374]], "relaxed_in": "r²SCAN", "starting_structure": "a guess, made by putting other elements into another crystal's structure, and relaxing or resizing it with learned potentials", "slab": {"atoms": 44, "thickness_A": 27.6, "surface_cell": {"a": 4.09, "b": 5.79, "gamma": 90.0}}}, "ground_state": {"method": "r²SCAN", "program": "dft", "energy_above_hull_meV_per_atom": 70, "magnetic_order": "none"}, "notes_on_the_results": {"notes": ["The remaining notes are on the crystal's structure and ground state.", "The crystal lies 70 meV per atom above another structure of this formula, a measured one (COD 2002248) in space group Fd-3m."]}, "run_times": {"this_property": ["The learned potential PET-OMat, first guess at the structure, which DFT may not use (22 atoms): 10 s on 4 vCPUs (AMD EPYC).", "The learned potential PET-OMat, screening and relaxations of candidate slabs, 6 runs: from 12 s (at most 128 atoms) to 11 min (at most 128 atoms, 12 faces) on 16 vCPUs, summing to 22 min.", "r²SCAN relaxation in a fixed cell (22 atoms, 12 k-points, cell with vacuum, 9 steps): 44 s on 4 vCPUs (AMD EPYC).", "r²SCAN relaxation in a fixed cell, 3 runs (cell with vacuum): from 30 s (44 atoms, 12 k-points, 7 steps) to 5.5 min (198 atoms, 3 k-points, 9 steps) on 16 vCPUs (AMD EPYC), summing to 8.9 min.", "r²SCAN single point, 5 runs (22 atoms): from 18 s (9 k-points, cell with vacuum) to 42 s (60 k-points) on 4 vCPUs (AMD EPYC), summing to 2.5 min.", "r²SCAN single point, 5 runs: from 21 s (44 atoms, 20 k-points, cell with vacuum) to 11 min (110 atoms, 42 k-points, cell with vacuum) on 16 vCPUs (AMD EPYC), summing to 17 min.", "r²SCAN single point with band energies (44 atoms, 20 k-points, bands at 33 k-points, cell with vacuum): 52 s on 16 vCPUs (AMD EPYC).", "r²SCAN single point with band energies (22 atoms, 36 k-points, bands at 1 k-point): 15 s on 4 vCPUs (AMD EPYC).", "HSE06 single point (22 atoms, 36 k-points): 23 s on 16 vCPUs (AMD EPYC).", "HSE06 single point (22 atoms, 9 k-points, cell with vacuum): 2.1 min on 16 vCPUs (AMD EPYC).", "r²SCAN single point, 5 runs: from 37 s (132 atoms, 3 k-points, cell with vacuum) to 4.1 min (66 atoms, 56 k-points, cell with vacuum) on 16 vCPUs (AMD EPYC), summing to 9.8 min.", "r²SCAN single point (22 atoms, 50 k-points): 32 s on 4 vCPUs (AMD EPYC).", "r²SCAN single point with band energies (198 atoms, 4 k-points, bands at 13 k-points, cell with vacuum): 7.6 min on 16 vCPUs (AMD EPYC).", "HSE06 single point (132 atoms, 3 k-points, cell with vacuum): 6.5 min on 16 vCPUs (AMD EPYC).", "Together these used 20 vCPU-hours.", "These runs were for 4 cuts of its faces together."]}}